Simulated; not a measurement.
{"formula": "YAu5Al2", "space_group": "Immm", "property": "plasma frequency and Fermi velocity", "method": {"name": "r²SCAN", "program": "The DFT code and BoltzTraP2 26.3.1", "known_error": "In our tests on 28 metals, its plasma frequencies missed the measured ones by 13% in the median and were mostly too high, most of all in the magnets Fe and FeSn, at 1.7 and 2.6 times the measured."}, "notes": ["BoltzTraP2 interpolated the bands from 1513 irreducible k-points. The sums over the Fermi surface are at 300 K, without spin–orbit coupling. The plasma frequency is Drude's, unscreened. All electrons are taken to have one mean free path λ, which isn't calculated. Correlations that make electrons heavier are left out."], "structure": {"cell": {"a": 3.874, "b": 7.25, "c": 10.883}, "sites": [["Y", "2a", 0, 0, 0], ["Au", "2d", 0.5, 0, 0.5], ["Au", "8l", 0, 0.2162, 0.3651], ["Al", "4j", 0.5, 0, 0.2605]], "relaxed_in": "r²SCAN", "starting_structure": "a calculated one from the Alexandria database"}, "values": {"plasma_frequency_eV": 5.13, "rms_fermi_velocity_1e5_m_per_s": 7.58, "resistivity_times_mean_free_path_1e-16_ohm_m2": 14.9, "lowest_plasma_frequency_eV": 4.24, "highest_plasma_frequency_eV": 5.54, "resistivity_times_mean_free_path_along_best_axis_1e-16_ohm_m2": 13.1, "resistivity_times_mean_free_path_along_worst_axis_1e-16_ohm_m2": 20.0}, "ground_state": {"method": "r²SCAN", "program": "dft", "energy_above_hull_meV_per_atom": 101, "magnetic_order": "none"}, "notes_on_the_results": {"notes": ["The plasma frequency is 5.54 eV along a, 5.51 along c and 4.24 along b, with a root mean square of 5.13. On their own k-mesh, these sums have 0.33 states per eV and atom at the Fermi level.", "The resistivity times λ is 13.1 × 10⁻¹⁶ Ω m² along a, 13.3 along c and 20.0 along b, with a harmonic mean of 14.9."]}, "run_times": {"this_property": ["r²SCAN single point with band energies (8 atoms, 288 k-points, bands at 98 k-points): 31 s on 4 vCPUs (Intel Xeon).", "r²SCAN single point with band energies, 7 runs (8 atoms, 288 k-points): from 8 s (bands at 221 k-points) to 18 s (bands at 757 k-points) on 16 vCPUs, summing to 84 s.", "BoltzTraP2, band interpolation and Boltzmann transport, 4 runs (8 atoms, 5 bands): from 11 s (98 irreducible k-points) to 23 s (1,513 irreducible k-points) on 4 vCPUs (AMD EPYC), summing to 58 s.", "Together these used 28 vCPU-minutes."]}}